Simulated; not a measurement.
{"formula": "CsTbCdSe3", "space_group": "Cmcm", "property": "the band gap in LAK, TASK, mTASK or HLE17, semilocal stand-ins for a hybrid", "method": {"name": "a meta-GGA made for gaps, starting from the crystal as relaxed in r²SCAN+rVV10", "program": "VASP 6.6.1", "settings": {"functional": "mTASK"}, "run_in": "mTASK", "in_general": "Each meta-GGA is self-consistent on the ground state's structure and magnetic order, without spin–orbit coupling. Against measured gaps, our mean signed errors for s–p semiconductors and for insulators over 4.5 eV were: TASK +0.1 and −0.5 eV, mTASK +0.4 and +0.5, LAK −0.2 and −2.4, HLE17 −0.3 and −1.7, and r²SCAN −0.6 and −2.5. All were low for oxides with empty d shells, and TASK averaged −0.7 in oxides and fluorides. VASP gives the levels, and our own scripts find the band edges. Any check in GPAW calls Libxc through a wrapper of our own for LAK and HLE17, and makes some of its PAW files afresh.", "caveats": ["Our PAW files hold the 4f electrons of Tb in the core, as those of a trivalent ion, so its 4f moments and levels are left out unless a method treats that shell by name."]}, "values": {"band_gap_in_mTASK_in_eV": 3.92, "excess_of_the_least_direct_gap_over_the_band_gap_in_mTASK_in_eV": 0.01}, "structure": {"cell": {"a": 4.254, "b": 15.818, "c": 11.094}, "sites": [["Cs", "4c", 0, 0.257, 0.25], ["Tb", "4a", 0, 0, 0], ["Cd", "4c", 0, 0.5427, 0.25], ["Se", "4c", 0, 0.9405, 0.25], ["Se", "8f", 0, 0.3787, 0.5449]], "relaxed_in": "r²SCAN+rVV10", "starting_structure": "a measured one from the Crystallography Open Database"}, "notes_on_the_results": {"notes": ["Band gap in mTASK, by VASP, on the structure that r²SCAN+rVV10 gave: 3.92 eV, indirect, from Γ to the zone-boundary point k = (0, 1, 0). The least direct gap is 3.93 eV, at Γ. Here k is in the reciprocal axes of the conventional cell.", "Band gap in r²SCAN+rVV10 itself, by our DFT code in the ground state: 2.61 eV, indirect, from Γ to the zone-boundary point k = (0, 1, 0)."]}, "run_times": {"this_calculation": ["VASP, mTASK ground state and band-edge search (12 atoms, 24 k-points): 5.8 min on 16 vCPUs (AMD EPYC)."]}}